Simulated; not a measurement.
{"formula": "Ca2HfSnO6", "space_group": "P2_1/c", "property": "Seebeck coefficient against doping and temperature", "of": {"carriers": "holes"}, "method": {"name": "Boltzmann equation at a constant relaxation time, on HSE06's bands with spin–orbit coupling, as our own script fitted them to its levels and r²SCAN's", "program": "The DFT code and BoltzTraP2 26.3.1", "known_error": "In our only tests with gaps over 1 eV in r²SCAN, on three oxides and TiCoSb, whose gaps reach 2.2 eV, it fell short of all 14 measured coefficients, typically by a third."}, "notes": ["BoltzTraP2 interpolated the bands from 266 k-points that symmetry leaves distinct, and misses further points near the edges by about 3 meV.", "Each mass is that of one parabolic band with as many holes and the same conductivity or Seebeck coefficient.", "The values without an axis are for grains of all orientations side by side. In so low a symmetry the axes are the conductivity's principal ones, which are found anew at each doping and temperature.", "While one sign of carrier conducts, the coefficient depends on how the relaxation time changes with energy, and not on its length. The second set of values has scattering in proportion to the density of states, which in doped crystals missed measurements by more, nearly always falling short, and sometimes had the wrong sign.", "Doping only moves the Fermi level in the static crystal's bands, which is crude at 10²¹ per cm³. Phonon drag and polarons are left out, and whether the crystal can be so doped or so heated isn't calculated.", "The remaining notes are on the crystal's structure and ground state.", "The gap in r²SCAN is typically 20 to 30% too narrow, by our tests."], "caution": "Some of these results are doubtful; see the notes after them.", "structure": {"cell": {"a": 5.535, "b": 5.707, "c": 9.663, "beta": 124.79}, "sites": [["Ca", "4e", 0.2644, 0.051, 0.751], ["Hf", "2a", 0, 0, 0], ["Sn", "2d", 0.5, 0, 0.5], ["O", "4e", 0.1489, 0.0371, 0.2511], ["O", "4e", 0.2548, 0.7017, 0.0545], ["O", "4e", 0.3551, 0.2023, 0.053]], "relaxed_in": "r²SCAN", "starting_structure": "a calculated one from the Alexandria database"}, "values": {"net_doping_per_cm3": [1e+18, 1e+19, 1e+20, 1e+21], "seebeck_coefficient_microvolt_per_K": {"300 K": [779, 581, 384, 198], "600 K": [860, 662, 464, 267], "900 K": [902, 703, 505, 308]}, "seebeck_coefficient_with_scattering_by_density_of_states_microvolt_per_K": {"300 K": [657, 459, 268, 112], "600 K": [791, 592, 395, 206], "900 K": [855, 657, 459, 264]}, "seebeck_coefficient_by_axis_microvolt_per_K": {"best conducting": {"300 K": [800, 602, 405, 216], "600 K": [870, 672, 474, 276], "900 K": [904, 706, 508, 310]}, "second": {"300 K": [757, 558, 362, 180], "600 K": [850, 652, 454, 259], "900 K": [897, 699, 501, 304]}, "third": {"300 K": [779, 581, 384, 193], "600 K": [856, 657, 459, 263], "900 K": [902, 704, 506, 309]}}, "conductivity_over_relaxation_time_1e18_per_ohm_m_s": {"300 K": [0.0064, 0.064, 0.64, 5.8], "600 K": [0.0041, 0.041, 0.41, 3.9], "900 K": [0.0031, 0.031, 0.31, 3.0]}, "conductivity_over_relaxation_time_by_axis_1e18_per_ohm_m_s": {"best conducting": {"300 K": [0.0071, 0.071, 0.71, 6.8], "600 K": [0.0052, 0.052, 0.52, 5.0], "900 K": [0.004, 0.04, 0.4, 3.9]}, "second": {"300 K": [0.0069, 0.069, 0.68, 5.7], "600 K": [0.0039, 0.039, 0.39, 3.6], "900 K": [0.0028, 0.028, 0.28, 2.7]}, "third": {"300 K": [0.0053, 0.053, 0.52, 4.8], "600 K": [0.0033, 0.033, 0.33, 3.1], "900 K": [0.0024, 0.024, 0.24, 2.3]}}, "fermi_level_below_the_valence_band_top_eV": {"300 K": [-0.16, -0.1, -0.04, 0.03], "600 K": [-0.4, -0.28, -0.16, -0.04], "900 K": [-0.66, -0.48, -0.3, -0.12]}, "conductivity_mass_in_electron_masses": {"300 K": [4.4, 4.4, 4.4, 4.9], "600 K": [6.8, 6.8, 6.8, 7.2], "900 K": [9.2, 9.2, 9.2, 9.5]}, "seebeck_mass_in_electron_masses": {"300 K": [9.1, 9.1, 9.2, 9.4], "600 K": [8.5, 8.6, 8.5, 8.4], "900 K": [7.9, 7.9, 7.9, 7.8]}, "highest_power_factor_over_relaxation_time_1e10_W_per_m_K2_s": {"300 K": 23, "600 K": 28, "900 K": 28}, "doping_at_that_power_factor_per_cm3": {"300 K": 1e+21, "600 K": 1e+21, "900 K": 1e+21}, "seebeck_coefficient_at_that_power_factor_microvolt_per_K": {"300 K": 198, "600 K": 267, "900 K": 308}, "gap_of_these_bands_eV": 6.1}, "ground_state": {"method": "r²SCAN", "program": "dft", "energy_above_hull_meV_per_atom": 0, "magnetic_order": "none"}, "notes_on_the_results": {"notes": ["The bands are r²SCAN's, corrected by a fit to HSE06's own levels at 50 k-points. Near the edges the fit misses a point that is left out of it by about 8 meV, on average.", "The bands have a gap of 6.10 eV, against a gap of 5.08 eV in r²SCAN with spin–orbit coupling.", "Within 0.3 eV of their top, the valence bands have maxima at the zone-boundary point k = (0.5, 0, 0) (one valley), at the zone-boundary point k = (0, 0.5, 0.5) (one valley, 0.02 eV lower), at the zone-boundary point k = (0.5, 0, 0) (one valley, 0.03 eV lower), at the zone-boundary point k = (0, 0.5, 0.5) (one valley, 0.06 eV lower) and further off at other points. Here k is in the reciprocal axes of the conventional cell. Valleys with a barrier of under 15 meV between them count as one.", "The highest power factor is sought among the dopings of 10¹⁷ to 10²¹ per cm³ that give the coefficient the carriers' own sign, and leave the Fermi level within 0.5 eV of the gap. At 300, 600 and 900 K it is still rising at one of those limits."]}, "run_times": {"this_property": ["r²SCAN+SOC single point with band energies, 7 runs (20 atoms, 36 k-points): from 13 s (bands at 9 k-points) to 1.7 min (bands at 69 k-points) on 16 vCPUs, summing to 6.5 min.", "Gaussian-process model of a hybrid's correction to the bands, 4 runs: 2 to 3 s each on 4 vCPUs (AMD EPYC), summing to 11 s.", "HSE06+SOC single point with band energies, 6 runs (20 atoms, 18 k-points, light settings): from 64 s (bands at 9 k-points) to 3.6 min (bands at 6 k-points) on 32 vCPUs (Intel Xeon), summing to 11 min.", "BoltzTraP2, band interpolation and Boltzmann transport (20 atoms, 19 bands, 266 irreducible k-points): 9 s on 4 vCPUs (AMD EPYC).", "BoltzTraP2, band interpolation and search for valleys (20 atoms, 19 bands, 266 irreducible k-points): 5 s on 4 vCPUs (AMD EPYC).", "Together these used 7.8 vCPU-hours."]}}